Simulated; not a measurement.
{"formula": "Y2Pt6Si", "space_group": "C2/m", "property": "orbital make-up of the electronic states", "method": {"name": "r²SCAN, with Löwdin's projections of the states", "program": "our DFT code", "known_error": "In our tests on 61 crystals, our DFT code and VASP agreed within 0.05 eV on a centre and 1 point on a share nine times in ten, but another choice of orbitals often changes a share by 10 to 60% of itself, and typically moves a centre by 0.1 eV, or by 0.3 for an early metal's d and 0.7 for a metal's p."}, "notes": ["Our DFT code projects the states on free atoms' orbitals, made orthogonal by Löwdin's method, and our own script averages over energy, so counts and shares are approximate.", "A shell's centre is the mean energy of the middle 80% of its filled states, over all its element's atoms, and its marks are the means around their 10% and 90% points. Its count includes its share of the bonds, so a formally empty shell has one too.", "Energies are from the Fermi level, and states are counted down to −12 eV, or −17 for Y 4d and Si 3p. A shell may have gaps between its marks, so its centre is a mean and needn't be a level. Weight in a distant band can pull a mark far out, and the centre too.", "Densities of states are of both spins, and are converged to about 5%, except beside narrow peaks and in dips. Those at the Fermi level are averaged over about 0.1 eV, so beside a steep edge they take in its tail.", "The rest of the states lies in shells that aren't named, such as most elements' outer s, or in no orbital, as between the atoms. Most metals' empty p shells aren't projected on, so their neighbours' counts and shares take in part of that weight.", "The d shell of Y is wide enough to take in part of the neighbours' states, so its weight in the filled states and at the Fermi level can be too high.", "These states are calculated without spin–orbit coupling, which would split Pt 5d."], "structure": {"cell": {"a": 9.628, "b": 5.586, "c": 6.101, "beta": 104.3}, "sites": [["Y", "4i", 0.3557, 0, 0.1414], ["Pt", "4i", 0.1226, 0, 0.7037], ["Pt", "8j", 0.1325, 0.2547, 0.3048], ["Si", "2a", 0, 0, 0]], "relaxed_in": "r²SCAN", "starting_structure": "a calculated one from the Alexandria database"}, "values": {"filled_shells": {"Y 4d": {"electrons_per_atom": 2.0, "centre_eV": -3.41, "lower_mark_eV": -6.3, "upper_mark_eV": -0.8}, "Pt 5d": {"electrons_per_atom": 9.0, "centre_eV": -3.59, "lower_mark_eV": -5.7, "upper_mark_eV": -1.6}, "Si 3p": {"electrons_per_atom": 2.7, "centre_eV": -5.05, "lower_mark_eV": -7.4, "upper_mark_eV": -1.3}}, "states_at_the_fermi_level_per_eV_per_atom": 0.34, "mean_states_per_eV_per_atom_in_ranges_from_the_fermi_level": {"−1.5 to 0 eV": 0.5, "−0.3 to 0 eV": 0.44, "0 to 0.3 eV": 0.33, "0 to 1.5 eV": 0.38}, "shares_at_the_fermi_level_percent": {"Pt 5d": 44, "Y 4d": 18, "Si 3p": 8, "the rest": 30}, "states_at_the_fermi_level_per_eV_per_atom_of_its_element": {"Y 4d": 0.28, "Pt 5d": 0.22, "Si 3p": 0.26}}, "ground_state": {"method": "r²SCAN", "program": "our DFT code", "energy_above_hull_meV_per_atom": 29, "magnetic_order": "none"}, "notes_on_the_results": {"notes": ["Within 1.5 eV of the Fermi level the density of states, per eV and atom and averaged over about 0.1 eV, is highest (1.01) at the lower end of that range. Within 1.5 eV of the Fermi level it is lowest (0.29) at −0.85 eV.", "The remaining notes are on the crystal's structure and ground state.", "The crystal lies 29 meV per atom above another structure of this formula, one built by analogy with a form of Y₂Pt₆B, in space group R-3m."]}, "run_times": {"this_property": ["Our DFT code, r²SCAN single point with density of states (9 atoms, 384 k-points, 2,156-point k-mesh for the density of states): 38 s on 16 vCPUs (AMD EPYC)."]}}